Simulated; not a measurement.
{"formula": "MgWO4", "space_group": "P2/c", "property": "relaxed structure and ground state", "method": {"name": "RPBE", "program": "dft", "in_general": "The crystal is relaxed with density functional theory in a plane-wave PAW code, using RPBE, a GGA functional, with spin. DFT starts from a learned potential's guess (PET-MAD or PET-OMat) where that lies near the starting structure, and from the starting structure too where the guess goes far. A few collinear magnetic orders are tried wherever a moment survives, and the relaxation keeps the starting symmetry unless such an order lowers it. All this is at 0 K, for perfectly ordered crystals, without zero-point energy, spin–orbit coupling, a Hubbard U or long-range dispersion forces."}, "structure": {"cell": {"a": 4.789, "b": 5.831, "c": 5.009, "beta": 90.81}, "sites": [["Mg", "2e", 0, 0.1754, 0.25], ["W", "2f", 0.5, 0.6807, 0.25], ["O", "4g", 0.2448, 0.1274, 0.6013], ["O", "4g", 0.2867, 0.3922, 0.0609]], "relaxed_in": "RPBE", "starting_structure": "a measured one from the Crystallography Open Database", "before_relaxation": {"space_group": "P2/c", "cell": {"a": 4.695, "b": 5.683, "c": 4.937, "beta": 90.93}, "sites": [["Mg", "2e", 0, 0.175, 0.25], ["W", "2f", 0.5, 0.6818, 0.25], ["O", "4g", 0.245, 0.123, 0.599], ["O", "4g", 0.28, 0.394, 0.065]]}}, "values": {"volume_Å3_per_atom": 11.66, "density_g_per_cm3": 6.46, "formation_energy_eV_per_atom": -2.276, "band_gap_eV": 3.32, "least_direct_gap_eV": 3.39, "magnetic_order": "none"}, "measured": ["Measured at an unlisted temperature: a = 4.695 Å, b = 5.683 Å, c = 4.937 Å and β = 90.93° (Zeitschrift für Kristallographie 207, 193, 1993; COD 9013903). The relaxed volume is 6.2% larger. In the measured cell, the relaxed fractional coordinates put every atom within 0.04 Å of its measured place."], "notes_on_the_results": {"notes": ["Relaxed MgWO₄: space group P2/c, 12 atoms in the primitive cell, 11.66 Å³ per atom, 6.46 g/cm³", "Neighbours: Mg has 6 O (2 at 2.10, 2 at 2.12 and 2 at 2.25 Å) [MgO₆ octahedron, angles 77 to 106°]. W has 6 O (2 at 1.81, 2 at 1.92 and 2 at 2.18 Å) [WO₆ octahedron, uneven bonds, angles 74 to 104°]. O1 has 1 W at 1.81 Å and 2 Mg at 2.12 and 2.25 Å. O2 has 2 W at 1.92 and 2.18 Å and 1 Mg at 2.10 Å. The shortest Mg–Mg distance is 3.23 Å, W–W 3.27 Å and Mg–W 3.54 Å.", "Formation energy: −2.276 eV per atom, from hcp Mg (space group P6_3/mmc), bcc W (space group Im-3m) and O₂ molecules.", "Magnetism: no moments survive from a start with parallel spins.", "Band gap (RPBE): 3.32 eV, indirect, from the zone-boundary point k = (0.5, 0, 0) to the zone-boundary point k = (0, 0.5, 0). The least direct gap is 3.39 eV, at the zone-boundary point k = (0, 0.5, 0). Here k is in the reciprocal axes of the conventional cell."]}, "run_times": {"this_calculation": ["RPBE single point, 2 runs (12 atoms): 7 s (256 k-points) and 8 s (72 k-points, spin-polarised) on 4 vCPUs (Intel Xeon).", "RPBE relaxation (12 atoms, 72 k-points, 9 steps): 22 s on 4 vCPUs (Intel Xeon).", "RPBE single point with band energies, 3 runs (12 atoms, 72 k-points): from 3 s (bands at 10 k-points) to 12 s (bands at 147 k-points) on 4 vCPUs (Intel Xeon), summing to 22 s.", "Together these used 3.9 vCPU-minutes."]}}